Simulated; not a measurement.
{"formula": "La8RuAg2", "space_group": "C2/m", "property": "Mössbauer parameters", "of": {"nucleus": "99Ru"}, "method": {"name": "r²SCAN", "program": "dft", "known_error": "In our tests its isomer shifts missed 11 measured ones by 0.06 mm/s on average, of a range of 1.9."}, "notes": ["The parameters are for atoms at rest. Velocities are for the γ ray of 89.4 keV. The coupling is eQVzz, for the excited level's tabulated quadrupole moment Q of +231 mb (Stone, IAEA, INDC(NDS)-0833, 2021).", "The isomer shift is against Ru metal, from the density at the nucleus by a straight line that is fitted to the measured shifts of 11 sites. Four of those are complex ions, which we calculated in salts of our own choice. We haven't compared this nucleus's calculated couplings with measured ones."], "caution": "The crystal's structure or ground state is in some doubt; see the notes after the results.", "values": {"sites": {"Ru": {"isomer_shift_mm_per_s": 0.18, "quadrupole_coupling_mm_per_s": 1.14, "Vzz_1e21_V_per_m2": 14.7, "asymmetry": 0.77, "Vzz_axis": "along a (towards a neighbouring La)"}}}, "structure": {"cell": {"a": 18.663, "b": 5.025, "c": 7.402, "beta": 91.87}, "sites": [["La", "4i", 0.0889, 0, 0.4764], ["La", "4i", 0.143, 0, -0.0028], ["La", "4i", 0.2858, 0, 0.6684], ["La", "4i", 0.4913, 0, 0.2255], ["Ru", "2a", 0, 0, 0], ["Ag", "4i", 0.316, 0, 0.2545]], "relaxed_in": "r²SCAN", "starting_structure": "a calculated one from the Alexandria database"}, "ground_state": {"method": "r²SCAN", "program": "dft", "energy_above_hull_meV_per_atom": 45, "magnetic_order": "none", "kind_of_order_is_decided_in_this_method": false}, "notes_on_the_results": {"notes": ["By Löwdin's projections, Ru's d orbitals hold 7.47 electrons, and dxy + dx²−y² − (dxz + dyz)/2 − dz² is +0.07, with z along the axis of Vzz. These counts move charge from anions to cations, so they compare only between sites with like neighbours, and to about 0.03 electron. A positive imbalance makes Vzz more positive, but uneven p orbitals, which aren't counted, often outweigh it.", "The remaining notes are on the crystal's structure and ground state.", "The magnetic order is undecided, since the lowest states are too close to rank with confidence."]}, "run_times": {"this_property": ["r²SCAN single point with electric field gradients, 2 runs (11 atoms): 21 s (288 k-points) and 30 s (560 k-points) on 16 vCPUs (AMD EPYC).", "r²SCAN single point (11 atoms, 288 k-points): 30 s on 16 vCPUs (AMD EPYC).", "Together these used 22 vCPU-minutes."]}}